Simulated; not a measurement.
{"formula": "MoTe2", "space_group": "P-6m2", "property": "Seebeck coefficient against doping and temperature", "of": {"carriers": "holes"}, "method": {"name": "Boltzmann equation at a constant relaxation time, on r²SCAN's bands with spin–orbit coupling and without rVV10", "program": "The DFT code and BoltzTraP2 26.3.1", "known_error": "In our tests on 18 doped crystals with gaps under 1 eV in r²SCAN, it missed 76 measured coefficients by 24 μV/K in the median, and nine in ten by under 100. Our checks add no k-points between the lines that a note describes, so a value can occasionally be off by several times what they show, above all where many bands cross near an edge, as in a supercell."}, "notes": ["Each mass is that of one parabolic band with as many holes and the same conductivity or Seebeck coefficient. Those are of the holes alone, and count the undoped crystal's own among them.", "While one sign of carrier conducts, the coefficient depends on how the relaxation time changes with energy, and not on its length. The second set of values has scattering in proportion to the density of states, which in doped crystals missed measurements by more, nearly always falling short, and sometimes had the wrong sign.", "Doping only moves the Fermi level in the static crystal's bands, which is crude at 10²¹ per cm³. Phonon drag and polarons are left out, and whether the crystal can be so doped or so heated isn't calculated.", "The remaining notes are on the crystal's structure and ground state.", "Without spin–orbit coupling, a narrow gap in r²SCAN+rVV10 of a compound of Sb, Te, Hg or Tl can be too wide as well as too narrow."], "caution": "Some of these results are doubtful; see the notes after them.", "structure": {"cell": {"a": 3.547, "c": 28.715}, "sites": [["Mo", "1a", 0, 0, 0], ["Mo", "1d", "1/3", "2/3", 0.5], ["Mo", "2g", 0, 0, 0.2523], ["Te", "2g", 0, 0, 0.4376], ["Te", "2h", "1/3", "2/3", 0.0624], ["Te", "2i", "2/3", "1/3", 0.1899], ["Te", "2i", "2/3", "1/3", 0.3147]], "relaxed_in": "r²SCAN+rVV10", "starting_structure": "a calculated one from the Open Quantum Materials Database"}, "values": {"net_doping_per_cm3": [1e+18, 1e+19, 1e+20, 1e+21], "seebeck_coefficient_microvolt_per_K": {"300 K": [582, 385, 199, 64], "600 K": [681, 487, 293, 129], "900 K": [59, 504, 355, 178]}, "seebeck_coefficient_with_scattering_by_density_of_states_microvolt_per_K": {"300 K": [534, 336, 145, 24], "600 K": [613, 417, 222, 61], "900 K": [222, 447, 276, 101]}, "seebeck_coefficient_by_axis_microvolt_per_K": {"a": {"300 K": [580, 383, 197, 63], "600 K": [679, 485, 291, 129], "900 K": [143, 513, 355, 179]}, "c": {"300 K": [null, null, null, null], "600 K": [null, null, null, null], "900 K": [null, null, null, null]}}, "conductivity_over_relaxation_time_1e18_per_ohm_m_s": {"300 K": [0.019, 0.19, 1.9, 17], "600 K": [0.018, 0.18, 1.8, 16], "900 K": [0.06, 0.17, 1.6, 15]}, "conductivity_over_relaxation_time_by_axis_1e18_per_ohm_m_s": {"a": {"300 K": [0.028, 0.28, 2.8, 24], "600 K": [0.026, 0.26, 2.5, 22], "900 K": [0.078, 0.24, 2.3, 21]}, "c": {"300 K": [null, null, null, null], "600 K": [null, null, null, null], "900 K": [null, null, null, null]}}, "undoped_seebeck_coefficient_microvolt_per_K": {"600 K": -254, "900 K": -143}, "undoped_seebeck_coefficient_with_scattering_by_density_of_states_microvolt_per_K": {"600 K": null, "900 K": 57}, "undoped_seebeck_coefficient_by_axis_microvolt_per_K": {"a": {"600 K": -145, "900 K": -55}, "c": {"600 K": null, "900 K": null}}, "undoped_conductivity_over_relaxation_time_1e18_per_ohm_m_s": {"600 K": 0.0017, "900 K": 0.06}, "undoped_conductivity_over_relaxation_time_by_axis_1e18_per_ohm_m_s": {"a": {"600 K": 0.0021, "900 K": 0.076}, "c": {"600 K": null, "900 K": null}}, "undoped_carriers_of_each_sign_per_cm3": {"600 K": 3.6e+16, "900 K": 1.5e+18}, "fermi_level_below_the_valence_band_top_eV": {"300 K": [-0.11, -0.05, 0.02, 0.16], "600 K": [-0.28, -0.16, -0.04, 0.14], "900 K": [-0.42, -0.3, -0.12, 0.1]}, "conductivity_mass_in_electron_masses": {"300 K": [1.5, 1.5, 1.5, 1.6], "600 K": [1.6, 1.6, 1.6, 1.8], "900 K": [1.8, 1.8, 1.8, 1.9]}, "seebeck_mass_in_electron_masses": {"300 K": [2.0, 2.0, 2.1, 2.2], "600 K": [2.2, 2.2, 2.2, 2.5], "900 K": [2.4, 2.4, 2.5, 2.6]}, "highest_power_factor_over_relaxation_time_1e10_W_per_m_K2_s": {"300 K": 9.3, "600 K": 26, "900 K": 46}, "doping_at_that_power_factor_per_cm3": {"300 K": 3e+20, "600 K": 1e+21, "900 K": 1e+21}, "seebeck_coefficient_at_that_power_factor_microvolt_per_K": {"300 K": 122, "600 K": 129, "900 K": 178}, "gap_of_these_bands_eV": 0.94}, "ground_state": {"method": "r²SCAN+rVV10", "program": "dft", "energy_above_hull_meV_per_atom": 8, "magnetic_order": "none"}, "notes_on_the_results": {"notes": ["The undoped crystal's own electrons and holes change the coefficient by 10 μV/K or more up to 10¹⁹ per cm³ at 900 K, and the second set's often at heavier doping and lower temperature too. Those values hang on the gap, and on giving electrons and holes the same relaxation time. r²SCAN usually makes a gap too narrow. HSE06 gives these bands a gap of 1.17 eV.", "The bands have a gap of 0.94 eV, against a gap of 0.96 eV without spin–orbit coupling.", "The sums count the calculated bands' states within 1.2 eV of the band edges, with BoltzTraP2's limit on the Fermi function's argument (fd._FD_XMAX) set to 60. For the second set, our script finds the mean squared velocity at each energy in bins of 0.005 meV, on up to eight randomly shifted k-meshes.", "BoltzTraP2 interpolated the bands from 360 k-points that symmetry leaves distinct, and misses further points near the edges by about 1 meV. The crystal's lattice planes lie up to 28.7 Å apart, so each k-point near a band edge was put on a line of 16 across the zone, at right angles to those planes. As a check, the sums were repeated with lines of half as many, and with a Fourier series that is smoother from one line to the next, each time with other random shifts. That changes the given tables of Seebeck coefficients and conductivities by 5% or less, with a coefficient's size taken as at least 86 μV/K and at most 500. Any that it changes by over 5%, or doesn't give, is null, as is an axis's coefficient wherever its conductivity is. So is any mass or power factor that rests on one, or itself changes by over 10%, or whose best doping isn't settled.", "The undoped values hang on the gap, and the coefficient above all on the assumption that electrons and holes have the same relaxation time. At 900 K the two sets disagree even in its sign, so the bands alone don't settle it. At 600 K they hold only for a perfect crystal, since a real one's defects can outnumber so few carriers. At 300 K so few carriers cross the gap that they aren't given.", "The values without an axis are for grains of all orientations side by side. It can conduct under 5% as well along c as it does at best, so the coefficient there is of little use, and a few carriers of the other sign can set it.", "The highest power factor is sought among the dopings of 10¹⁷ to 10²¹ per cm³ that give the coefficient the carriers' own sign, and leave the Fermi level within 0.5 eV of the gap. At 600 and 900 K it is still rising at one of those limits.", "The remaining notes are on the crystal's structure and ground state.", "The crystal lies 8 meV per atom above another structure of this formula, a measured one (COD 9009147) in space group P6_3/mmc."]}, "run_times": {"this_property": ["r²SCAN single point, 2 runs (12 atoms): 7 s (49 k-points) and 28 s (242 k-points) on 4 vCPUs (AMD EPYC).", "r²SCAN single point with band energies, 3 runs (12 atoms, 49 k-points): from 10 s (bands at 14 k-points) to 16 s (bands at 39 k-points) on 4 vCPUs (AMD EPYC), summing to 38 s.", "r²SCAN+SOC single point with band energies, 3 runs (12 atoms, 49 k-points): from 18 s (bands at 18 k-points) to 46 s (bands at 81 k-points) on 16 vCPUs (AMD EPYC), summing to 89 s.", "r²SCAN+SOC single point with band energies, 2 runs (12 atoms, 49 k-points): 2.4 min (bands at 134 k-points) and 2.8 min (bands at 133 k-points) on 16 vCPUs (Intel Xeon).", "BoltzTraP2, band interpolation and Boltzmann transport, 3 runs (12 atoms, 38 bands): from 56 s (200 irreducible k-points) to 3.0 min (360 irreducible k-points) on 4 vCPUs (AMD EPYC), summing to 6.4 min.", "Together these used 2.3 vCPU-hours."]}}